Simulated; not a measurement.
{"formula": "BaSnF4", "space_group": "P4/nmm", "property": "point defect", "of": {"defect": "interstitial H"}, "method": {"name": "HSE06 supercell at one k-point, with the atoms held where r²SCAN+rVV10 left them after a search in PBEsol, and corrected for its size", "program": "VASP 6.6.1, with our DFT code for the band gap and the permittivities, and pydefect 0.10.1 for the correction", "known_error": "Hydrogen's levels were 0.09 eV from measured ones on average in eight semiconductors, though in wide gaps it came out deep where a shallow state is also seen."}, "notes": ["Charges from +1 to −1 were calculated, in a supercell of 60 atoms whose images lie 9.6 Å apart. There, at one mean-value k-point, away from Γ, VASP relaxed twelve defect structures with PBEsol, and then, with r²SCAN+rVV10, the best at each charge that the defect held. A relaxation stops, often at its first step in the second functional, once it is predicted to gain under 4 meV more in the first or 8 meV in the second, and that gain is counted. One that runs out of steps may have up to 50 meV left. The size correction (after Kumagai and Oba) uses a static permittivity of 8 to 34 by axis.", "Only its likeliest places were calculated, so a lower one may have been missed. Only the nearest neighbours are listed, so longer bonds may be left out.", "The remaining notes are on the crystal's structure and ground state.", "The gap of a halide in r²SCAN+rVV10 is typically 25 to 35% too narrow, by our tests."], "caution": "Some of these results are doubtful; see the notes after them.", "structure": {"origin_choice": 2, "cell": {"a": 4.307, "c": 10.822}, "sites": [["Ba", "2c", 0.25, 0.25, 0.1367], ["Sn", "2c", 0.25, 0.25, 0.6199], ["F", "2a", 0.75, 0.25, 0], ["F", "2c", 0.25, 0.25, 0.8116], ["F", "4f", 0.75, 0.25, 0.3186]], "relaxed_in": "r²SCAN+rVV10", "starting_structure": "a calculated one from the Materials Project"}, "values": {"host_band_gap_eV": 4.4, "stable_charges": [1, -1], "transition_levels": [{"charges": "+1/-1", "above_valence_band_eV": 2.76, "below_conduction_band_eV": 1.64}]}, "ground_state": {"method": "r²SCAN+rVV10", "program": "our DFT code", "energy_above_hull_meV_per_atom": 0, "magnetic_order": "none"}, "notes_on_the_results": {"notes": ["VASP then ran HSE06 on three of the defect's structures and on the perfect cell, with the atoms held. Those are the states that were stable in r²SCAN or might become so, and the hybrid hasn't tested any other charge. The valence-band top is the perfect cell's highest level, moved by r²SCAN's step from its k-point to the true top, and the gap of 4.4 eV is HSE06's by our DFT code. These values leave out spin–orbit coupling, which narrows the ground state's gap by 0.02 eV.", "As the Fermi level rises through the gap, the defect's charge goes from +1 to −1. (+1/−1) lies 2.76 eV above the valence-band top and 1.64 eV below the conduction-band bottom. It takes more than one electron at once (negative U), and there the charge 0 lies 1.00 eV higher.", "Counting from the valence-band top, the study from r²SCAN+rVV10's energies, in the same gap, has (+1/−1) at 2.66 eV.", "At a charge of +1, it has 2 F at 1.10 to 1.20 Å. At a charge of −1, it has 2 Sn at 2.06 Å, 1 F at 2.36 Å and 1 Ba at 2.73 Å, and one F atom has moved 1.4 Å away from it.", "At a charge of −1 at least one starting structure didn't settle, or rearranged the whole cell, and is left out.", "HSE06 often makes so wide a gap too narrow, by a few tenths of an eV or, in the widest, by over 2 eV, so levels may lie further from one edge or both than is given, and one just inside the true gap may be missed."]}, "run_times": {"this_property": ["Our DFT code, r²SCAN single point, 2 runs (12 atoms): 11 s (64 k-points) and 20 s (196 k-points) on 4 vCPUs (AMD EPYC).", "Our DFT code, r²SCAN single point with band energies, 5 runs (12 atoms): from 8 s (64 k-points, bands at 4 k-points) to 13 s (64 k-points, bands at 42 k-points) on 4 vCPUs (AMD EPYC), summing to 50 s.", "Our DFT code, HSE06 single point with band energies (12 atoms, 36 k-points, bands at 3 k-points): 40 s on 16 vCPUs (AMD EPYC).", "Our DFT code, r²SCAN DFPT Γ-point phonons, permittivity and Born charges with their ground state (12 atoms, 64 k-points, further k-points of its own for the field's response): 21 s on 16 vCPUs (AMD EPYC).", "pydefect, finite-size charge corrections, 14 runs: 2 to 3 s each on 4 vCPUs (AMD EPYC), summing to 36 s.", "Its runs, timed or not, include those on the perfect crystal, and the semilocal search for the defect's structures."]}}